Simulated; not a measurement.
{"formula": "CrTa6C3S6", "space_group": "C2/m", "property": "relaxed structure and formation energy", "method": {"name": "r²SCAN", "program": "dft", "known_error": "On magnetic metals in our tests, it missed measured formation enthalpies by 0.08 eV per atom and volumes by 2% on average. Its competing phases and elements may have used any of our builds. Put on one zero, their energies agreed within 0.13 meV per atom in nine of ten, but about one magnetic run in fifty ended in another state."}, "notes": ["A learned potential took the relaxation's first steps, and DFT finished it. No distortion of lower symmetry was looked for, except any that an order of spins or orbitals brings, so the crystal may be unstable against one.", "The values with spin–orbit coupling rest on a further run, with no atom moved and the spins started along c. All the others leave it out.", "The hull is built from a list of measured and predicted phases of these elements, in the same method. Most of those were relaxed by a learned potential and then loosely by DFT, which in a few left the potential's cell as it was.", "In our tests the cohesive energies of 22 transition metals missed by 0.4 eV per atom on average, and a compound carries its elements' errors in proportion.", "The states at the Fermi level are averaged over about 0.1 eV.", "A label such as Ta1 counts that element's sites, in the structure's order.", "Our list of phases has no other structure of this formula, so none was compared.", "The relaxed crystal is itself among the listed phases, one from the Materials Project.", "r²SCAN can give a metal moments that are too large, or that the real one lacks, and can choose the wrong order."], "values": {"formation_energy_eV_per_atom": -1.04, "energy_above_hull_meV_per_atom": 7, "cohesive_energy_eV_per_atom": 6.78, "band_gap_eV": 0.0, "states_at_fermi_level_per_eV_per_atom": 0.25, "unenhanced_sommerfeld_coefficient_mJ_per_K2_per_mol_of_atoms": 0.6, "density_g_per_cm3": 9.26, "volume_Å3_per_atom": 15.31, "magnetic_order": "antiferromagnetic", "kind_of_order_is_decided_in_this_method": true, "net_moment_μB_per_formula_unit": 0.0, "formation_energy_with_spin_orbit_eV_per_atom": -1.034, "band_gap_with_spin_orbit_eV": 0.0, "states_at_fermi_level_with_spin_orbit_per_eV_per_atom": 0.25, "dimensions_of_bonding": 3, "is_polar": false, "nearest_neighbours_Å": {"Ta–C": 2.21, "Cr–S": 2.43}, "neighbours": {"Cr": "6 S (2 at 2.43 and 4 at 2.44 Å) [CrS₆ octahedron, angles 85 to 95°]", "Ta1 and Ta2": "3 C at 2.21 to 2.23 Å, 3 S at 2.51 to 2.55 Å and 3 Ta at 2.91 to 2.98 Å [TaC₃S₃ octahedron, angles 81 to 99°]", "C1 and C2": "6 Ta at 2.21 to 2.23 Å", "S1 and S2": "1 Cr at 2.43 to 2.44 Å and 3 Ta at 2.51 to 2.55 Å"}, "shortest_distances_of_other_pairs_Å": {"Cr–Ta": 3.19}, "lowest_mixture_of_other_formulas": [{"formula": "CrTa3S6", "space_group": "P6_322", "share_of_atoms": 0.625, "formation_energy_eV_per_atom": -1.262, "structure_is_from": "the Materials Project"}, {"formula": "TaC", "space_group": "Fm-3m", "share_of_atoms": 0.375, "formation_energy_eV_per_atom": -0.688, "structure_is_from": "the Materials Project"}], "energy_above_that_mixture_meV_per_atom": 7}, "structure": {"cell": {"a": 5.739, "b": 9.948, "c": 8.792, "beta": 102.55}, "sites": [["Cr", "2a", 0, 0, 0], ["Ta", "4i", 0.123, 0, 0.3719], ["Ta", "8j", 0.1228, 0.3338, 0.3669], ["C", "2d", 0, 0.5, 0.5], ["C", "4h", 0, 0.17, 0.5], ["S", "4i", 0.275, 0, 0.8251], ["S", "8j", 0.2258, 0.1667, 0.1771]], "relaxed_in": "r²SCAN", "before_relaxation": {"source": "a calculated one from the Materials Project", "space_group": "C2/m", "cell": {"a": 5.731, "b": 9.936, "c": 8.778, "beta": 102.55}, "sites": [["Cr", "2a", 0, 0, 0], ["Ta", "4i", 0.1229, 0, 0.3691], ["Ta", "8j", 0.1216, 0.3335, 0.3651], ["C", "2d", 0, 0.5, 0.5], ["C", "4h", 0, 0.1689, 0.5], ["S", "4i", 0.2776, 0, 0.829], ["S", "8j", 0.225, 0.1674, 0.1724]]}}, "notes_on_the_results": {"notes": ["Through its 6 S, Cr shares faces with 2 Ta, and corners with 12 Ta. Through its 3 C and 3 S, Ta1 shares a face with 1 Cr, edges with 9 Ta, and corners with 3 Ta (Ta–C–Ta 178 to 180°). Through its 3 C and 3 S, Ta2 shares edges with 9 Ta, and corners with 3 Cr and 3 Ta (Ta–C–Ta 178 to 180°).", "The formation energy is relative to antiferromagnetic bcc Cr, bcc Ta, graphite and orthorhombic S₈."]}, "run_times": {"relaxation_and_ground_state": ["r²SCAN single point (16 atoms, 40 k-points, spin-polarised): 17 s on 4 vCPUs (AMD EPYC).", "r²SCAN single point, 10 runs (spin-polarised): from 14 s (16 atoms, 192 k-points, light settings) to 74 s (32 atoms, 240 k-points) on 16 vCPUs (AMD EPYC), summing to 6.3 min.", "r²SCAN relaxation, 3 runs (spin-polarised): from 31 s (16 atoms, 180 k-points, 7 steps) to 2.5 min (32 atoms, 240 k-points, 4 steps) on 16 vCPUs (AMD EPYC), summing to 3.7 min.", "r²SCAN single point with band energies (32 atoms, 240 k-points, bands at 274 k-points, spin-polarised): 3.5 min on 16 vCPUs (AMD EPYC).", "r²SCAN single point with density of states (32 atoms, 45 k-points, 360-point k-mesh for the density of states, spin-polarised): 56 s on 16 vCPUs (AMD EPYC).", "r²SCAN+SOC single point with density of states (32 atoms, 45 k-points, 360-point k-mesh for the density of states): 4.9 min on 16 vCPUs (AMD EPYC).", "Together these used 5.2 vCPU-hours."]}}